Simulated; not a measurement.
{"formula": "RhPt6Zn", "space_group": "P4/mmm", "property": "orbital make-up of the electronic states", "method": {"name": "r²SCAN, with Löwdin's projections of the states", "program": "our DFT code", "known_error": "In our tests on 61 crystals, our DFT code and VASP agreed within 0.05 eV on a centre and 1 point on a share nine times in ten, but another choice of orbitals often changes a share by 10 to 60% of itself, and typically moves a centre by 0.1 eV, or by 0.3 for an early metal's d and 0.7 for a metal's p."}, "notes": ["Our DFT code projects the states on free atoms' orbitals, made orthogonal by Löwdin's method, and our own script averages over energy, so counts and shares are approximate.", "A shell's centre is the mean energy of the middle 80% of its filled states, over all its element's atoms, and its marks are the means around their 10% and 90% points. Its count includes its share of the bonds, so a formally empty shell has one too.", "In our tests against measurement (in arXiv:1505.05245 and arXiv:2007.11150), r²SCAN put the d states of Zn and Cd 1.6 to 3.2 eV too high.", "Energies are from the Fermi level, and states are counted down to −12 eV, or −17 for Zn 3d. A shell may have gaps between its marks, so its centre is a mean and needn't be a level. Weight in a distant band can pull a mark far out, and the centre too.", "Densities of states are of both spins, and are converged to about 5%, except beside narrow peaks and in dips. Those at the Fermi level are averaged over about 0.1 eV, so beside a steep edge they take in its tail.", "The rest of the states lies in shells that aren't named, such as most elements' outer s, or in no orbital, as between the atoms. Most metals' empty p shells aren't projected on, so their neighbours' counts and shares take in part of that weight.", "These states are calculated without spin–orbit coupling, which would split Pt 5d.", "The remaining notes are on the crystal's structure and ground state.", "The magnetic orders were compared without spin–orbit coupling, which is strong on Rh, and can change which is lowest.", "r²SCAN can give a metal moments that are too large, or that the real one lacks, and can choose the wrong order."], "values": {"filled_shells": {"Rh 4d": {"electrons_per_atom": 8.2, "centre_eV": -2.86, "lower_mark_eV": -5.8, "upper_mark_eV": -0.5}, "Pt 5d": {"electrons_per_atom": 9.0, "centre_eV": -3.51, "lower_mark_eV": -6.1, "upper_mark_eV": -0.9}, "Zn 3d": {"electrons_per_atom": 10.0, "centre_eV": -7.29, "lower_mark_eV": -7.6, "upper_mark_eV": -5.9}}, "states_at_the_fermi_level_per_eV_per_atom": 0.99, "mean_states_per_eV_per_atom_in_ranges_from_the_fermi_level": {"−1.5 to 0 eV": 1.06, "−0.3 to 0 eV": 0.94, "0 to 0.3 eV": 1.03, "0 to 1.5 eV": 0.56}, "shares_at_the_fermi_level_percent": {"Pt 5d": 72, "Rh 4d": 19, "the rest": 8}, "states_at_the_fermi_level_per_eV_per_atom_of_its_element": {"Rh 4d": 1.5, "Pt 5d": 0.96, "Zn 3d": 0.011}}, "structure": {"cell": {"a": 3.91, "c": 7.799}, "sites": [["Rh", "1a", 0, 0, 0], ["Pt", "1c", 0.5, 0.5, 0], ["Pt", "1d", 0.5, 0.5, 0.5], ["Pt", "4i", 0, 0.5, 0.2514], ["Zn", "1b", 0, 0, 0.5]], "relaxed_in": "r²SCAN", "starting_structure": "a calculated one from the Alexandria database"}, "ground_state": {"method": "r²SCAN", "program": "our DFT code", "energy_above_hull_meV_per_atom": 14, "magnetic_order": "ferromagnetic"}, "notes_on_the_results": {"notes": ["Within 1.5 eV of the Fermi level the density of states, per eV and atom and averaged over about 0.1 eV, is highest (1.43) at the lower end of that range. Within 1.5 eV of the Fermi level it is lowest (0.23) at the upper end of that range."]}, "run_times": {"this_property": ["Our DFT code, r²SCAN single point with density of states (8 atoms, 405 k-points, 2,601-point k-mesh for the density of states, spin-polarised): 23 s on 16 vCPUs (AMD EPYC)."]}}